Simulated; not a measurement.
{"subject": "Segregation of C as an interstitial to the Σ3 (112)[1-10] symmetric tilt boundary of CoSi2 (fluorite)", "series": ["Guests as interstitials at the Σ3 (112)[1-10] symmetric tilt boundary of CoSi2 (fluorite), in which the guest changes", "C as an interstitial at the grain boundaries of CoSi2 (fluorite), in which the boundary changes"], "method": "Plane-wave PAW r²SCAN, at a cutoff of 510 eV, with no spin–orbit coupling, zero-point energy or entropy. The periodic cell has 198 sites and one guest for every 1.04 nm² of the boundary, 9.2 Å from its images. Its size is fixed, and its second boundary, whose atoms are held, is 12.1 Å away. The learned potential PET-MAD proposed forms at the boundary from 78 starts. r²SCAN relaxed 6 of those forms, mostly the likeliest to be lowest. The perfect crystal, in a cell of 96 sites, was searched likewise. The potential also started the guest on the host's sites, with that atom pushed into a hole or onto the face, and in further holes. Forms that DFT found lower from those are included. Throughout, the perfect crystal included, the guest is an added atom. It may prefer another sort of site, which isn't compared here. A guest beside a vacancy wasn't tried, and a large one may lie lower there. Relaxations ran to 0.015 eV/Å, looser than the program's default, on 4 k-points with a Gaussian smearing of 0.25 eV. Each energy is a single point on 24 k-points, at a smearing of 0.15 eV, with a search for lower electronic states, extrapolated to no smearing. In those the program solves a few k-points and interpolates to the rest, which isn't its default, and the search's trials take a coarser mesh. The other cells' meshes are about as dense. The other methods are such single points on r²SCAN's lowest structures, scaled to their own volume of CoSi2: PBEsol (390 eV, lengths × 0.9993) and RPBE (390 eV, lengths × 1.0144). Neighbours are an element's atoms up to 1.25 times as far as its nearest. A segregation energy is a form's energy less that of the guest's lowest form in the perfect crystal, so a negative one means that the boundary binds it. Whether the guest would dissolve or precipitate isn't tested.", "known_errors": "In our tests on 6 cases in conducting compounds, twice the area moved the lowest segregation energy by 0.03 eV on average (3% of the mean size, and at most 0.05 eV), and the change in the work of separation by 0.02 eV on average (2% of the mean size, and at most 0.03 eV). Harder searches on other potentials found a form over 0.05 eV lower, in the bulk or at the boundary, in 1 of 20 random cases, and on the faces in 1 of 20. The wider cells were of NiAl, RuAl and TiN, the searches were in those, ZrN and TaN, and neither had a silicide or an antisite. An added guest in a conducting compound has many forms. ", "lab_check": "Too few measurements could be compared to pass or fail our segregation energies in conducting compounds. Against the only one, a loosely measured free energy in NiAl, r²SCAN bound the guest too strongly, by 438% of the measured size.", "clean_boundary": {"method": "r²SCAN", "crystal": "fluorite", "sigma": 3, "disorientation_deg": 60.0, "energy_J_m2": 0.712, "excess_volume_A": 0.14, "work_of_separation_J_m2": 3.52, "roomiest_hole_radius_A": 2.33, "roomiest_hole_radius_in_the_bulk_A": 2.3, "repeat_in_coincidence_cells": 1, "found_by": "A search of 869 trials on interatomic potentials, ranked by the learned PET-MAD, varied the grains' slide, the boundary's number of atoms and its repeat, at the crystal's composition. r²SCAN relaxed the lowest candidates, and this is the lowest of those that ended soundly, or the simplest that ties with it."}, "in_the_perfect_crystal": [{"form": "on a site of Co, whose atom it has pushed into a hole", "r²SCAN": {"site_without_the_guest": {"neighbours": "8 Si at a mean 2.30 Å", "Voronoi_volume_A3": 10.6}, "guest_to_the_pushed_atom_A": 4.67, "guest_to_neighbours_A": {"Si": [2.11, 2.12, 2.13, 2.13, 2.23, 2.56, 2.57, 2.62]}, "guest_Voronoi_volume_A3": 10.4, "largest_move_of_the_host_but_for_the_pushed_atom_A": 0.26, "guest_Bader_charge_e": -2.26}}, {"form": "interstitial", "r²SCAN": {"nearest_site_of_the_clean_cell_A": 1.33, "guest_to_neighbours_A": {"Si": [1.74, 1.74], "Co": [1.81, 1.82]}, "guest_Voronoi_volume_A3": 10.2, "largest_move_of_the_host_A": 0.41, "guest_Bader_charge_e": -2.05, "above_the_lowest_eV": 0.9}}], "at_the_boundary": [{"form": "interstitial, 0.8 Å from the plane", "such_places_per_nm2": 2.89, "r²SCAN": {"nearest_site_of_the_clean_cell_A": 1.21, "guest_to_neighbours_A": {"Si": [1.84, 1.85, 2.0, 2.0], "Co": [1.91]}, "guest_Voronoi_volume_A3": 9.9, "largest_move_of_the_host_A": 0.8, "guest_Bader_charge_e": -2.68, "segregation_energy_eV": -0.71}}, {"form": "interstitial, 0.2 Å from the plane", "such_places_per_nm2": 5.78, "r²SCAN": {"nearest_site_of_the_clean_cell_A": 1.57, "guest_to_neighbours_A": {"Si": [1.85, 1.86, 1.9, 1.93], "Co": [2.18]}, "guest_Voronoi_volume_A3": 10.1, "largest_move_of_the_host_A": 0.47, "guest_Bader_charge_e": -2.72, "segregation_energy_eV": -0.6}}, {"form": "interstitial, on the plane", "such_places_per_nm2": 5.78, "r²SCAN": {"nearest_site_of_the_clean_cell_A": 1.36, "guest_to_neighbours_A": {"Si": [1.77, 1.83, 1.9], "Co": [2.0, 2.02, 2.15]}, "guest_Voronoi_volume_A3": 8.3, "largest_move_of_the_host_A": 0.43, "guest_Bader_charge_e": -2.57, "segregation_energy_eV": -0.49}}, {"form": "interstitial, on the plane", "such_places_per_nm2": 5.78, "r²SCAN": {"nearest_site_of_the_clean_cell_A": 1.34, "guest_to_neighbours_A": {"Si": [1.84, 1.85, 1.85], "Co": [1.95, 2.29]}, "guest_Voronoi_volume_A3": 9.7, "largest_move_of_the_host_A": 0.62, "guest_Bader_charge_e": -2.38, "segregation_energy_eV": -0.43}}, {"form": "interstitial, on the plane", "such_places_per_nm2": 2.89, "r²SCAN": {"nearest_site_of_the_clean_cell_A": 1.72, "guest_to_neighbours_A": {"Si": [1.87, 2.06, 2.07, 2.09], "Co": [2.04, 2.05]}, "guest_Voronoi_volume_A3": 9.6, "largest_move_of_the_host_A": 0.48, "guest_Bader_charge_e": -2.32, "segregation_energy_eV": -0.14}}], "lowest_form": {"segregation_energy_eV": {"r²SCAN": -0.71, "PBEsol": -0.59, "RPBE": -0.75}, "agreement": "The methods agree on the sign. In r²SCAN, PBEsol and RPBE the boundary binds the guest. They span 0.16 eV, or 21% of the largest."}, "cohesion": {"method": "The cell is parted at the weakest cut that was found for the clean boundary (others may be as weak) by 13 Å of vacuum, with a dipole correction, and relaxed. The change in the work of separation is the guest's energy on the faces less that in its lowest form at the boundary (Rice and Wang's measure), so a positive one strengthens it and a negative one embrittles it. This is ideal brittle parting, with no plasticity, and it matters only as far as the guest gathers there. r²SCAN relaxed 5 of the potential's forms on the faces.", "lab_check": "Too few measurements could be compared to pass or fail our changes to cohesion in conducting compounds. r²SCAN had the right sign for 0 of 2 guests that mechanical tests find to strengthen NiAl's boundaries, or for 2 of 2 with the guest left where the cut finds it. No other compound was checked.", "doubts": ["Some of these results are doubtful; see the notes after them."], "with_the_guest_in_its_lowest_form_on_or_just_under_either_face": {"form": "added, 0.4 Å beneath the outermost plane of a face that ends in Si, though open to the vacuum", "r²SCAN": {"guest_to_neighbours_A": {"Si": [1.9, 1.9, 1.95, 1.97]}, "largest_move_of_the_host_A": 0.14, "guest_Bader_charge_e": -2.67, "change_in_work_function_eV": 0.05, "segregation_energy_eV": -1.85}, "change_in_work_of_separation_eV_per_guest": {"r²SCAN": -1.14, "PBEsol": -0.98, "RPBE": -1.04}, "at_this_coverage": {"r²SCAN": {"J_m2": -0.18, "percent_of_the_clean_work": -5.0}}, "agreement": "The methods agree on the sign. In r²SCAN, PBEsol and RPBE it lowers the work of separation of the boundary. They span 0.16 eV, or 14% of the largest."}, "with_the_guest_left_where_that_cut_finds_it": {"form": "added, 0.5 Å beyond the outermost plane of a face that ends in Si", "r²SCAN": {"guest_to_neighbours_A": {"Si": [1.82, 1.89, 1.89], "Co": [2.08]}, "largest_move_of_the_host_A": 0.48, "guest_Bader_charge_e": -2.41, "change_in_work_function_eV": -0.07, "segregation_energy_eV": -0.79}, "change_in_work_of_separation_eV_per_guest": {"r²SCAN": -0.08, "PBEsol": 0.07, "RPBE": -0.12}, "at_this_coverage": {"r²SCAN": {"J_m2": -0.01, "percent_of_the_clean_work": -0.4}}, "agreement": "The methods disagree on the sign. In r²SCAN and RPBE it lowers the work of this parting, which isn't the easiest. In PBEsol it raises the work of this parting, which isn't the easiest. They span 0.19 eV, or 158% of the largest."}, "notes_on_the_results": {"doubts": ["So its faces are metastable, and the value of a guest that disturbs them is unsure by up to about 0.9 eV."]}}, "structure": {"about": "The lowest form at the boundary, relaxed in r²SCAN, in Å, from the guest outwards. The boundary is normal to z.", "cell": [[11.276, 0.0, 0.0], [0.0, 9.207, 0.0], [0.0, 0.0, 24.144]], "atoms": "C 0.00 0.00 0.00; Si 0.00 -1.69 -0.71; Si 0.00 -0.56 1.77; Co 0.00 1.61 -1.03; Si -1.71 0.95 0.42; Si 1.71 0.95 0.42; Co 0.00 -2.82 1.29; Si 0.00 0.58 -3.09; Co 1.90 0.34 2.57; Co -1.91 0.34 2.57; Si 1.91 2.07 -2.07; Si -1.91 2.07 -2.07; Co 0.00 -1.74 -3.03; Si 1.90 -1.98 2.42; Si -1.91 -1.98 2.42; Co 1.84 3.25 0.22; Co -1.85 3.25 0.22; Si 1.90 -2.52 -2.12; Si -1.90 -2.52 -2.12; Si 0.00 1.16 3.63; Si 0.00 3.73 -1.14; Co -3.68 1.07 -0.76; Co 3.68 1.07 -0.76; Si 3.75 -0.30 1.40; Si 1.88 -3.54 0.17; Si -3.75 -0.30 1.40; Si -1.89 -3.54 0.17; Si -3.70 -1.35 -0.82; Si 3.71 -1.35 -0.82; Si 1.87 2.66 2.47; Si -1.87 2.66 2.47; Si 0.00 4.12 1.43; Si -1.88 -0.99 -4.18; Si 1.88 -0.99 -4.18; Co 3.75 -2.60 1.17; Co -3.75 -2.60 1.17; Co -1.91 1.31 -4.19; Co 1.91 1.31 -4.19; Si -3.74 0.52 -3.06; Si 3.74 0.52 -3.06; Si 0.00 -3.46 3.53; Co 0.00 3.44 3.57; Si 1.89 -0.36 4.73; Si -1.89 -0.36 4.73; Si 0.00 -4.05 -3.14; Co 3.78 -1.76 -3.06; Co -3.78 -1.76 -3.06; Si 3.77 3.44 -1.06; Si -3.77 3.44 -1.06; Co 1.95 4.44 -1.98; Co -1.95 4.44 -1.98; Si 3.77 1.20 3.61; Si -3.77 1.20 3.61; Co -1.89 -2.66 4.60; Co 1.89 -2.66 4.60; Si 0.00 2.04 -5.27; Si 5.64 1.14 0.45; Co 0.00 0.43 5.79; Si 0.00 -2.54 -5.24; Si 3.73 4.25 1.39; Si -3.73 4.25 1.39; Si -1.89 3.61 -4.17; Si 1.89 3.61 -4.17; Si 0.00 -1.88 5.68; Si 3.77 -3.40 3.46; Si -3.77 -3.40 3.46; Co 5.64 0.38 2.51; Co 3.75 3.50 3.52; Co -3.75 3.50 3.52; Si -5.64 1.94 -1.96; Si 0.00 2.74 5.76; Si -3.79 -4.08 -3.14; Si 3.79 -4.08 -3.14; Si 5.64 -1.91 2.38; Si 5.64 -2.57 -2.10; Si 1.87 4.24 4.64; Si -1.88 4.24 4.64; Co 5.64 3.43 0.30; Si 5.64 -3.44 0.17; Si 1.88 0.51 -6.36; Si -1.88 0.51 -6.36; Si 5.64 2.72 2.47; Si 3.78 2.04 -5.28; Si -3.78 2.04 -5.28; Co 0.00 4.35 -5.24; Co -1.88 -1.80 -6.32; Co 1.88 -1.80 -6.33; Co -3.77 0.45 5.78; Co 3.77 0.45 5.78; Si -3.76 -2.55 -5.25; Si 3.76 -2.55 -5.25; Si 3.77 -1.87 5.68; Si -3.77 -1.86 5.68; Si 5.64 -1.00 -4.20; Co -5.64 1.29 -4.13; Si 1.88 1.22 6.87; Si -1.88 1.22 6.87; Si -5.64 -0.33 4.68; Si -3.75 2.76 5.72; Si 3.76 2.76 5.72; Co 5.64 4.33 -1.98; Si 0.00 -1.05 -7.42; Co 0.00 1.25 -7.45; Co 5.64 -2.64 4.56; Si 1.88 -4.10 -6.33; Si -1.88 -4.10 -6.34; Co -3.77 4.35 -5.26; Co 3.77 4.35 -5.26; Si -1.88 -3.40 6.78; Si 1.88 -3.40 6.78; Si -5.64 3.59 -4.17; Co -1.88 3.51 6.84; Co 1.88 3.51 6.84; Si 0.00 -0.30 7.93; Si 0.00 3.55 -7.40; Co 0.00 -2.61 7.86; Si -3.76 -1.04 -7.43; Si 3.76 -1.04 -7.43; Si 5.64 4.26 4.63; Co -3.76 1.26 -7.46; Co 3.77 1.26 -7.46; Si -5.64 0.51 -6.34; Co -5.64 -1.79 -6.34; Si -3.76 -0.29 7.92; Si 3.76 -0.29 7.92; Si 5.64 1.23 6.86; Si -1.88 1.98 -8.57; Si 1.88 1.98 -8.57; Si 0.00 4.30 7.90; Si -3.76 3.55 -7.41; Si 3.76 3.55 -7.41; Si 1.88 -2.60 -8.48; Si -1.88 -2.60 -8.48; Co -3.76 -2.60 7.85; Co 3.76 -2.60 7.85; Si -1.88 -1.82 8.88; Si 1.88 -1.82 8.88; Co -1.88 0.46 9.10; Co 1.88 0.46 9.10; Si -5.64 -4.09 -6.34; Si -5.64 -3.38 6.76; Co -5.64 3.52 6.82; Si 0.00 0.47 -9.62; Si -1.88 2.87 9.01; Si 1.88 2.87 9.01; Co 1.88 4.29 -8.49; Co -1.88 4.29 -8.49; Co 0.00 -1.81 -9.58; Si -3.76 4.31 7.90; Si 3.76 4.31 7.90; Si 0.00 1.36 9.94; Si 3.76 0.47 -9.62; Si -3.76 0.47 -9.62; Si 0.00 -4.15 -9.56; Si -5.64 1.98 -8.57; Co -3.76 -1.81 -9.58; Co 3.76 -1.82 -9.58; Si 5.64 -2.60 -8.49; Si 0.00 -3.19 10.04; Si -5.64 -1.82 8.89; Co -5.64 0.47 9.09; Si -3.76 1.36 9.94; Si 3.76 1.36 9.94; Co 0.00 3.65 10.13; Si 1.88 -1.16 -10.74; Si -1.88 -1.16 -10.74; Si -5.64 2.87 9.00; Co 1.88 1.18 -10.82; Co -1.88 1.18 -10.82; Co -5.64 4.29 -8.49; Si -3.76 -4.15 -9.56; Si 3.76 -4.15 -9.56; Si -3.76 -3.19 10.04; Si 3.76 -3.19 10.04; Si 1.88 3.50 -10.62; Si -1.88 3.50 -10.62; Co -3.76 3.65 10.13; Co 3.76 3.65 10.13; Si -1.88 0.20 11.32; Si 1.88 0.20 11.32; Co -1.88 -2.19 11.18; Co 1.88 -2.19 11.18; Si 0.00 -2.64 -11.65; Si 0.00 1.98 -11.86; Si -5.64 -1.16 -10.74; Si -1.88 -4.58 11.17; Si 1.88 -4.58 11.17; Co -5.64 1.17 -10.82; Co 0.00 4.25 -11.68; Si -3.76 -2.64 -11.65; Si -5.64 3.50 -10.62; Si 3.76 -2.64 -11.65; Si -3.76 1.98 -11.86; Si 3.76 1.98 -11.86; Si -5.64 0.20 11.32; Co -5.64 -2.19 11.18; Co -3.76 4.25 -11.68; Co 3.76 4.25 -11.68; Si -5.64 -4.58 11.17"}, "notes_on_the_results": {"doubts": ["In a form that counts in the perfect crystal, the pushed Co atom lies 4.7 Å from the guest. So they're nearly two separate defects, which in our tests of CoSi2 gained nothing by parting further."]}, "run_times": ["relaxations with the learned potential PET-MAD, which propose the guest's sites, 4 runs (96 to 198 atoms): 152 to 1,153 s each on 16 vCPUs (AMD EPYC).", "r²SCAN relaxation, 18 runs (96 to 199 atoms): 70 to 807 s each on 8 vCPUs (AMD EPYC, Intel Xeon).", "r²SCAN single point, with a search for lower electronic states, in the DFT code, 3 runs (96 to 97 atoms): 339 to 477 s each on 8 vCPUs (AMD EPYC).", "PBEsol stresses of the perfect crystal, for its lattice, in the DFT code (3 atoms): 6 s on 16 vCPUs (AMD EPYC).", "PBEsol single point, with a search for lower electronic states, in the DFT code, 2 runs (96 to 97 atoms): 151 to 176 s each on 8 vCPUs (AMD EPYC).", "RPBE stresses of the perfect crystal, for its lattice, in the DFT code (3 atoms): 6 s on 16 vCPUs (AMD EPYC).", "RPBE single point, with a search for lower electronic states, in the DFT code, 2 runs (96 to 97 atoms): 135 to 163 s each on 8 vCPUs (AMD EPYC).", "r²SCAN single point, with a search for lower electronic states, in the DFT code, 6 runs (198 to 199 atoms): 947 to 1,562 s each on 16 vCPUs (AMD EPYC).", "PBEsol single point, with a search for lower electronic states, in the DFT code, 5 runs (198 to 199 atoms): 26 to 37 s each on one H200.", "RPBE single point, with a search for lower electronic states, in the DFT code, 5 runs (198 to 199 atoms): 25 to 41 s each on one H200.", "r²SCAN relaxation, 4 runs (198 atoms): 15 to 21 s each on one H200.", "r²SCAN relaxation, 5 runs (198 to 199 atoms): 292 to 425 s each on 16 vCPUs (AMD EPYC).", "r²SCAN relaxation, 2 runs (198 to 199 atoms): 17 to 24 s each on one H100.", "r²SCAN single point, with a search for lower electronic states, in the DFT code, 3 runs (198 to 199 atoms): 78 to 86 s each on one H200."]}